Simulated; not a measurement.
{"material": "amorphous SiO₂/largely crystalline HfO₂ with an oxide layer of 50% Yb and 50% Zr, at 3.6×10¹⁴ cations/cm²", "family": "thinner and thicker dipole layers between amorphous silica and largely crystalline hafnia", "design": {"dopant": "Zr", "codopant": "Yb", "share": 50, "cations": 4}, "added_cations_1e14_per_cm2": {"Yb": 1.81, "Zr": 1.81}, "method": "Learned potentials made this structure. NEP89 quenched the two films, and PET-MAD relaxed them, and then, with every mass set to 25 u, melted the middle of the stack at 5000 K, held it at 3200 K for 4.5 ps, cooled it to 1400 K in 9 ps and then to 100 K, and relaxed it. r²SCAN in VASP at 420 eV (PAW, Γ point, dipole correction) then relaxed it for up to 12 steps, towards 0.12 eV/Å. Atoms tagged 0 stayed where the potentials put them, and those tagged 2 moved as one body. A threshold shift is the vacuum step of a blank, which is the same stack with a layer of HfO₂, less this stack's. The learned potential is poor for open 4f shells, so it melted Lu in place of Yb, and only the DFT relaxation tells the two apart. There Yb is trivalent, with its 4f electrons held in the core, so their levels are left out of the gap. Our DFT code has no PAW file of Eu, Gd or Yb with 4f in the core, so VASP calculated these cells. The undoped ones are our DFT code's. The blank's layer has as many cations as this one. What HSE06 adds to the blank is taken from a blank with eight. No cell was tested for whether bonds still join the silica to the hafnia.", "check_against_measurements": "At this dose the method failed its check. With La, Al and Y, mean shifts from the blank were 0.165 V off, where predicting no shift gives 0.166, though the three came out in the measured order. From the stack with no layer, which wasn't the check's zero, they were 0.05 V off. The measured values were interpolated or scaled from other doses, and the other elements and quantities are unchecked at this one. No measured shift was compared for Yb. No measured shift was compared for Zr.", "limits": "There is no silicon channel, gate metal or fixed charge, and the layer was put at the interface by hand. The potentials have no explicit long-range electrostatics. PET-MAD's energies favour large dipoles more than r²SCAN's do, so it probably exaggerates differences between layers. The slab's free faces can set its gap. The melt's height is fixed by an assumed volume for each oxide, which the added thickness mostly repeats.", "note": "This is one small glass. Its step scatters from glass to glass by 0.6 to 1.2 V, depending on the layer, so only the mean of many is a prediction. A state's shares are of its weight inside VASP's PAW spheres, and another division would give other shares.", "zero_of_the_shifts": "The blank only adds HfO₂ to HfO₂, which should shift nothing, yet its vacuum step lies 0.21 ± 0.05 V from that of the stack with no layer, for an unknown cause. So the zero of these shifts is unsure by about that much, and those from the blank were mostly more negative than the measured ones. This layer's mean shift is negative from the blank and positive from the stack with no layer, so the calculation doesn't show which way it moves a threshold.", "threshold_shift_of_all_cells_V": {"mean": -0.121, "standard_error": 0.069, "cells": 128, "mean_from_the_stack_with_no_layer": 0.092}, "r2SCAN": {"vacuum_step_hafnia_less_silica_eV": -2.057, "slab_gap_eV": 3.923, "highest_filled_state_shares": {"O": 0.91, "Si": 0.01, "Hf": 0.0, "Zr": 0.0, "Yb": 0.08}, "lowest_empty_state_shares": {"O": 0.17, "Si": 0.0, "Hf": 0.8, "Zr": 0.02, "Yb": 0.01}, "threshold_shift_V": 0.458, "largest_force_left_eV_per_angstrom": 0.187, "dopants": {"Yb": {"effective_coordination_number": 4.44, "oxygen_bond_angstrom": 2.158, "share_of_its_oxygens_on_Si": 0.64, "share_of_its_oxygens_on_Hf": 0.36}, "Zr": {"effective_coordination_number": 4.46, "oxygen_bond_angstrom": 2.011, "share_of_its_oxygens_on_Si": 0.44, "share_of_its_oxygens_on_Hf": 0.44}}, "Si_O_Si_bridges": 42, "oxygens_on_one_Si": 12, "O_O_bonds": 0}, "structure_from_the_learned_potentials": {"cell_angstrom": [10.5, 10.5, 28.0], "elements": "O O Si O O Si O Si Si O O O Si O O O O O O O O O O Si O O O O O Si Si O Si Si O O O O Si O O O O Si Si O Si Si Si O O Si Si O Si O O O Si O O O Si O Si O O Si O O O Si O O Hf O O O Hf O Hf O O O O O O Hf O O Hf O O O O O Hf O Hf O Hf O Hf O Hf Hf O Hf Hf Hf O Hf O O Hf O O Hf O Hf O Hf O O O O O O O O Hf Hf O Hf O O O O Hf O Hf O O O O Zr O Zr O O O O O Yb Yb", "tags": "10111001000001111011110001100110010111100010001010000010110100100001101012122121121112211211112112221122221222212121212211221221111211122221121211111111111", "positions_angstrom": [[6.229, 6.309, 10.72], [4.267, 9.809, 8.787], [4.08, 2.385, 11.3], [9.762, 6.043, 12.749], [4.669, 3.864, 11.081], [1.011, 0.326, 6.739], [6.202, 9.382, 6.866], [6.761, 1.378, 12.662], [4.406, 6.244, 7.208], [1.91, 1.123, 5.638], [3.037, 5.492, 7.599], [6.726, 3.792, 5.178], [10.164, 8.204, 6.627], [1.08, 6.575, 10.031], [7.073, 2.404, 13.878], [3.179, 5.719, 16.823], [9.578, 3.519, 13.364], [7.624, 4.59, 7.597], [2.412, 9.912, 10.739], [7.036, 10.383, 13.206], [5.235, 1.392, 12.026], [3.517, 1.561, 9.999], [8.337, 10.475, 7.857], [10.288, 6.881, 9.168], [7.386, 8.302, 8.905], [1.921, 4.086, 9.361], [7.263, 8.478, 11.54], [5.408, 3.419, 7.46], [9.9, 5.67, 8.162], [1.923, 5.767, 15.785], [6.42, 8.884, 12.884], [10.489, 1.35, 7.445], [3.357, 1.663, 6.165], [1.934, 5.278, 10.477], [8.288, 2.269, 6.525], [1.154, 4.587, 11.756], [3.402, 5.945, 10.674], [4.584, 4.051, 15.129], [7.415, 7.441, 10.3], [9.252, 4.658, 5.675], [2.946, 2.609, 7.446], [0.332, 9.541, 6.014], [1.542, 9.944, 13.74], [2.288, 4.052, 7.774], [7.985, 3.82, 6.206], [8.599, 2.178, 9.161], [8.081, 3.026, 10.384], [4.647, 9.438, 7.245], [2.918, 0.034, 9.371], [0.233, 6.815, 5.992], [1.908, 10.267, 7.964], [6.268, 4.406, 8.45], [8.918, 1.454, 7.763], [4.84, 5.424, 5.842], [10.076, 4.55, 12.188], [10.433, 8.205, 8.241], [9.768, 8.182, 15.302], [6.757, 3.793, 9.845], [7.622, 9.087, 7.52], [8.971, 6.923, 10.194], [4.16, 0.255, 6.392], [5.475, 5.844, 8.417], [8.216, 3.49, 14.301], [4.175, 7.852, 6.998], [10.364, 5.351, 6.63], [8.543, 8.26, 6.467], [1.026, 4.237, 6.773], [4.845, 5.523, 11.315], [4.836, 8.972, 12.846], [4.233, 2.712, 5.248], [7.722, 1.907, 11.483], [5.255, 3.833, 5.864], [7.498, 4.974, 14.134], [6.722, 0.724, 22.761], [6.766, 2.237, 18.704], [6.725, 4.223, 22.771], [1.471, 0.722, 22.762], [0.288, 0.786, 19.19], [2.766, 9.464, 22.393], [6.928, 7.738, 14.016], [6.792, 6.137, 18.624], [9.492, 2.471, 21.002], [8.724, 5.686, 18.388], [0.004, 9.598, 17.209], [5.512, 2.312, 17.163], [9.164, 7.723, 22.814], [6.77, 5.97, 20.81], [3.087, 2.95, 14.584], [3.006, 2.707, 16.798], [6.767, 9.473, 20.804], [1.992, 6.006, 18.763], [2.801, 0.749, 18.598], [2.78, 7.798, 18.789], [5.604, 7.672, 19.205], [6.771, 2.48, 20.808], [7.75, 8.014, 17.84], [9.665, 4.238, 17.271], [1.519, 5.968, 20.81], [2.769, 2.467, 22.395], [6.723, 7.724, 22.763], [6.399, 9.444, 18.532], [5.881, 4.204, 19.033], [8.018, 9.47, 22.388], [4.239, 9.466, 21.002], [0.105, 0.721, 21.288], [8.019, 2.469, 22.392], [3.125, 4.236, 18.894], [8.019, 5.97, 22.395], [2.768, 5.965, 22.397], [0.104, 7.72, 21.289], [3.912, 7.717, 22.82], [3.99, 0.683, 16.819], [3.917, 4.216, 22.822], [0.439, 2.488, 17.12], [5.353, 7.718, 21.292], [0.248, 7.671, 19.039], [4.241, 5.968, 21.009], [9.658, 1.006, 17.64], [1.471, 7.717, 22.765], [0.108, 4.221, 21.292], [5.538, 0.697, 19.252], [1.699, 9.442, 18.612], [9.163, 0.718, 22.813], [9.49, 9.472, 20.996], [5.912, 5.662, 16.891], [3.911, 0.712, 22.815], [1.521, 2.477, 20.808], [1.693, 4.413, 14.957], [0.502, 4.247, 19.061], [2.518, 9.646, 16.669], [4.526, 4.137, 17.296], [5.358, 4.22, 21.296], [0.765, 5.921, 17.027], [1.846, 2.605, 18.633], [3.686, 1.047, 14.875], [4.244, 2.47, 21.008], [1.517, 9.468, 20.806], [9.167, 4.218, 22.815], [5.353, 0.718, 21.29], [7.822, 0.416, 18.112], [9.558, 7.458, 17.349], [1.474, 4.22, 22.77], [8.649, 2.81, 18.337], [9.491, 5.97, 21.006], [9.171, 4.093, 10.91], [1.213, 8.959, 15.278], [4.79, 5.789, 12.871], [8.75, 6.774, 14.231], [5.343, 9.766, 16.954], [8.693, 3.171, 15.8], [9.051, 5.886, 15.983], [1.943, 7.121, 14.936], [3.026, 2.351, 12.574], [5.655, 5.901, 14.675], [3.264, 10.348, 12.631]]}, "structure_after_r2SCAN": {"cell_angstrom": [10.5, 10.5, 28.0], "elements": "O O Si O O Si O Si Si O O O Si O O O O O O O O O O Si O O O O O Si Si O Si Si O O O O Si O O O O Si Si O Si Si Si O O Si Si O Si O O O Si O O O Si O Si O O Si O O O Si O O Hf O O O Hf O Hf O O O O O O Hf O O Hf O O O O O Hf O Hf O Hf O Hf O Hf Hf O Hf Hf Hf O Hf O O Hf O O Hf O Hf O Hf O O O O O O O O Hf Hf O Hf O O O O Hf O Hf O O O O Zr O Zr O O O O O Yb Yb", "tags": "10111001000001111011110001100110010111100010001010000010110100100001101012122121121112211211112112221122221222212121212211221221111211122221121211111111111", "positions_angstrom": [[6.228, 6.328, 10.707], [4.267, 9.809, 8.787], [4.097, 2.389, 11.237], [9.768, 6.065, 12.705], [4.645, 3.883, 11.013], [1.011, 0.326, 6.739], [6.202, 9.382, 6.866], [6.782, 1.398, 12.628], [4.406, 6.244, 7.208], [1.91, 1.123, 5.638], [3.037, 5.492, 7.599], [6.726, 3.792, 5.178], [10.164, 8.204, 6.627], [1.085, 6.579, 10.022], [7.07, 2.431, 13.846], [3.324, 5.627, 16.687], [9.57, 3.553, 13.337], [7.624, 4.59, 7.597], [2.409, 9.932, 10.732], [7.036, 10.404, 13.188], [5.275, 1.419, 11.958], [3.528, 1.557, 9.953], [8.337, 10.475, 7.857], [10.288, 6.881, 9.168], [7.386, 8.302, 8.905], [1.937, 4.091, 9.364], [7.308, 8.462, 11.56], [5.408, 3.419, 7.46], [9.9, 5.67, 8.162], [2.042, 5.688, 15.673], [6.444, 8.893, 12.88], [10.489, 1.35, 7.445], [3.357, 1.663, 6.165], [1.947, 5.292, 10.472], [8.288, 2.269, 6.525], [1.177, 4.599, 11.756], [3.403, 5.98, 10.67], [4.693, 3.984, 15.052], [7.428, 7.446, 10.298], [9.252, 4.658, 5.675], [2.946, 2.609, 7.446], [0.332, 9.541, 6.014], [1.585, 9.972, 13.702], [2.288, 4.052, 7.774], [7.985, 3.82, 6.206], [8.599, 2.178, 9.161], [8.107, 3.047, 10.374], [4.647, 9.438, 7.245], [2.915, 0.035, 9.355], [0.233, 6.815, 5.992], [1.908, 10.267, 7.964], [6.268, 4.406, 8.45], [8.918, 1.454, 7.763], [4.84, 5.424, 5.842], [10.095, 4.569, 12.159], [10.433, 8.205, 8.241], [9.885, 8.104, 15.237], [6.772, 3.81, 9.851], [7.622, 9.087, 7.52], [8.975, 6.921, 10.187], [4.16, 0.255, 6.392], [5.475, 5.844, 8.417], [8.211, 3.515, 14.27], [4.175, 7.852, 6.998], [10.364, 5.351, 6.63], [8.543, 8.26, 6.467], [1.026, 4.237, 6.773], [4.85, 5.537, 11.281], [4.857, 8.967, 12.796], [4.233, 2.712, 5.248], [7.775, 1.933, 11.486], [5.255, 3.833, 5.864], [7.486, 4.999, 14.137], [6.931, 0.618, 22.623], [6.929, 2.128, 18.574], [6.934, 4.117, 22.632], [1.68, 0.616, 22.623], [0.466, 0.7, 19.068], [2.976, 9.358, 22.254], [6.928, 7.762, 14.031], [6.958, 6.039, 18.516], [9.701, 2.366, 20.864], [8.882, 5.583, 18.286], [0.181, 9.504, 17.114], [5.635, 2.218, 17.066], [9.373, 7.618, 22.675], [6.979, 5.864, 20.671], [3.198, 2.888, 14.52], [3.129, 2.609, 16.691], [6.976, 9.368, 20.666], [2.149, 5.916, 18.635], [2.963, 0.662, 18.476], [2.934, 7.702, 18.634], [5.782, 7.577, 19.085], [6.98, 2.374, 20.669], [7.909, 7.9, 17.738], [9.795, 4.142, 17.164], [1.728, 5.862, 20.671], [2.978, 2.362, 22.257], [6.932, 7.619, 22.624], [6.568, 9.344, 18.395], [6.045, 4.095, 18.923], [8.227, 9.364, 22.249], [4.448, 9.36, 20.864], [0.314, 0.616, 21.149], [8.228, 2.364, 22.253], [3.273, 4.14, 18.766], [8.228, 5.865, 22.256], [2.977, 5.86, 22.258], [0.313, 7.615, 21.15], [4.121, 7.612, 22.681], [4.132, 0.587, 16.696], [4.126, 4.11, 22.683], [0.564, 2.388, 16.99], [5.562, 7.612, 21.153], [0.426, 7.567, 18.928], [4.45, 5.862, 20.87], [9.809, 0.907, 17.541], [1.68, 7.612, 22.626], [0.317, 4.115, 21.154], [5.725, 0.589, 19.128], [1.868, 9.354, 18.485], [9.372, 0.612, 22.674], [9.699, 9.366, 20.858], [6.032, 5.57, 16.823], [4.12, 0.607, 22.676], [1.73, 2.372, 20.67], [1.801, 4.33, 14.856], [0.665, 4.14, 18.942], [2.678, 9.569, 16.554], [4.674, 4.033, 17.199], [5.567, 4.114, 21.157], [0.906, 5.828, 16.927], [1.992, 2.507, 18.499], [3.813, 0.979, 14.763], [4.453, 2.364, 20.87], [1.726, 9.363, 20.667], [9.376, 4.113, 22.677], [5.562, 0.612, 21.151], [7.976, 0.315, 17.981], [9.713, 7.35, 17.249], [1.683, 4.114, 22.631], [8.818, 2.685, 18.236], [9.7, 5.865, 20.867], [9.207, 4.113, 10.874], [1.331, 8.885, 15.188], [4.804, 5.757, 12.845], [8.756, 6.756, 14.193], [5.496, 9.685, 16.836], [8.718, 3.143, 15.75], [9.198, 5.802, 15.892], [2.069, 7.046, 14.829], [3.06, 2.324, 12.524], [5.617, 5.932, 14.661], [3.311, 10.37, 12.591]]}, "run_times": ["melt and quench of 2 cells with the learned potential PET-MAD, 64 runs (155 atoms): 2,494 to 3,785 s each on 4 vCPUs (AMD EPYC, Intel Xeon).", "r²SCAN relaxation in VASP, 128 runs (155 atoms): 905 to 5,719 s each on 16 vCPUs (AMD EPYC, Intel Xeon).", "HSE06 single point in VASP, 4 runs (155 atoms): 1,157 to 1,692 s each on 16 vCPUs (AMD EPYC, Intel Xeon)."]}